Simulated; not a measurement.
{"formula": "Zr2Co3Ge4", "space_group": "Cmce", "property": "orbital make-up of the electronic states", "method": {"name": "r²SCAN, with Löwdin's projections of the states", "program": "our DFT code", "known_error": "In our tests on 61 crystals, our DFT code and VASP agreed within 0.05 eV on a centre and 1 point on a share nine times in ten, but another choice of orbitals often changes a share by 10 to 60% of itself, and typically moves a centre by 0.1 eV, or by 0.3 for an early metal's d and 0.7 for a metal's p."}, "notes": ["Our DFT code projects the states on free atoms' orbitals, made orthogonal by Löwdin's method, and our own script averages over energy, so counts and shares are approximate.", "A shell's centre is the mean energy of the middle 80% of its filled states, over all its element's atoms, and its marks are the means around their 10% and 90% points. Its count includes its share of the bonds, so a formally empty shell has one too.", "Energies are from the Fermi level, and states are counted down to −12 eV, or −17 for Zr 4d, Ge 4s and Ge 4p. A shell may have gaps between its marks, so its centre is a mean and needn't be a level. Weight in a distant band can pull a mark far out, and the centre too.", "Densities of states are of both spins, and are converged to about 5%, except beside narrow peaks and in dips. Those at the Fermi level are averaged over about 0.1 eV, so beside a steep edge they take in its tail.", "The rest of the states lies in shells that aren't named, such as most elements' outer s, or in no orbital, as between the atoms. Most metals' empty p shells aren't projected on, so their neighbours' counts and shares take in part of that weight.", "The remaining notes are on the crystal's structure and ground state.", "r²SCAN puts the magnetic metals Cr, Fe and Co too low in energy beside many of their compounds, so one that has been made can seem unstable, most of all where that element is among its competing phases."], "caution": "The crystal's structure or ground state is in some doubt; see the notes after the results.", "structure": {"cell": {"a": 5.373, "b": 13.891, "c": 6.985}, "sites": [["Zr", "8f", 0, 0.1098, 0.4057], ["Co", "4a", 0, 0, 0], ["Co", "8e", 0.25, 0.2738, 0.25], ["Ge", "8e", 0.25, 0.4438, 0.25], ["Ge", "8f", 0, 0.1827, 0.0288]], "relaxed_in": "r²SCAN", "starting_structure": "a calculated one from the Alexandria database"}, "values": {"filled_shells": {"Zr 4d": {"electrons_per_atom": 3.2, "centre_eV": -2.67, "lower_mark_eV": -7.3, "upper_mark_eV": -0.4}, "Co 3d": {"electrons_per_atom": 8.0, "centre_eV": -1.9, "lower_mark_eV": -3.8, "upper_mark_eV": -0.7}, "Ge 4s": {"electrons_per_atom": 1.4, "centre_eV": -9.39, "lower_mark_eV": -11.8, "upper_mark_eV": -4.9}, "Ge 4p": {"electrons_per_atom": 2.9, "centre_eV": -3.91, "lower_mark_eV": -7.7, "upper_mark_eV": -1.3}}, "states_at_the_fermi_level_per_eV_per_atom": 0.54, "mean_states_per_eV_per_atom_in_ranges_from_the_fermi_level": {"−1.5 to 0 eV": 1.0, "−0.3 to 0 eV": 0.58, "0 to 0.3 eV": 0.43, "0 to 1.5 eV": 0.49}, "shares_at_the_fermi_level_percent": {"Co 3d": 50, "Zr 4d": 29, "Ge 4p": 15, "Ge 4s": 1, "the rest": 4}, "states_at_the_fermi_level_per_eV_per_atom_of_its_element": {"Zr 4d": 0.71, "Co 3d": 0.81, "Ge 4s": 0.016, "Ge 4p": 0.18}}, "ground_state": {"method": "r²SCAN", "program": "our DFT code", "energy_above_hull_meV_per_atom": 20, "magnetic_order": "antiferromagnetic"}, "notes_on_the_results": {"notes": ["Within 1.5 eV of the Fermi level the density of states, per eV and atom and averaged over about 0.1 eV, is highest (1.49) at −1.30 eV. It stays above half of that from −2.93 to −0.43 eV, which reaches beyond those 1.5 eV. Within 1.5 eV of the Fermi level it is lowest (0.40) at +1.15 eV.", "The remaining notes are on the crystal's structure and ground state.", "DFT often gives a metal weak moments that the real one lacks, so this one's may not be real."]}, "run_times": {"this_property": ["Our DFT code, r²SCAN single point with density of states (18 atoms, 245 k-points, 1,690-point k-mesh for the density of states, spin-polarised): 3.9 min on 16 vCPUs (AMD EPYC)."]}}